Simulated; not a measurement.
{"material": "amorphous SrO on 4H-SiC", "family": "amorphous insulators on GaN and silicon carbide", "design": {"channel": "4H-SiC", "host": "Sr", "guest": null, "share": 0.1, "nitrogen": 0}, "what": "one periodic stack of amorphous SrO and 4H-SiC(0001), with two interfaces", "formula": "Sr47C120H24O59Si120", "method": "Quenched from the melt with the learned potential PET-MAD, and partly relaxed in r²SCAN with the channel's inner planes held. The barriers use this stack's line-up, HSE06 edges for the channel, and dielectric-dependent PBE0 edges for the vibrating glass. The channel is two mirrored halves, whose backs are capped with hydrogen and face each other across a gap.", "check_against_measurements": {"summary": "Barriers for holes were compared with 18 photoemission values from three groups, mostly of simple oxides on GaN. A change of insulator within one group's values was 0.63 eV off, against 1.03 eV for predicting no change, but among the metal oxides alone it was hardly better than predicting no change. Barriers for electrons failed the same check (1.6 eV off, no better than no change), and oxynitrides, the interface's own dipole and the other properties are unchecked.", "properties": {"barrier for holes": {"bar": "missed, with an error in a change of 0.63 eV, where 0.5 was allowed and predicting no change gives 1.03", "least_change_taken_as_resolved": "0.65 eV"}}, "failed": {"barrier for electrons": "an error in a change of 1.63 eV, against a bar of 0.50 and 1.60 for predicting no change"}}, "caveats": ["The hybrid's gaps of these glasses can miss those of real films by about 2 eV either way. Silica's is 9.9 eV against a measured 8.9 (Afanas'ev and Stesmans, 2000), and MgO's barriers on GaN are 2.3 eV for holes and 0.1 for electrons, against a measured 1.2 and 2.8 (Supardan and colleagues, 2019)."], "caution": "Some of these results are doubtful; see the notes after them.", "quench_ps": 13.8, "barriers_ev": {"electrons": -1.506, "holes": 2.494}, "r2scan_gap_at_one_k_point_ev": 0.631, "largest_force_left_ev_angstrom": 0.168, "structure_from_learned_potential": {"lattice_angstrom": [[9.228, 5.328, 0.0], [-9.228, 5.328, 0.0], [0.0, 0.0, 56.004]], "sites_fractional": [["Si", 0.9947, 0.4986, 0.4904], ["Si", 0.164, 0.8322, 0.4811], ["Si", 0.0031, 0.0046, 0.4907], ["Si", 0.1714, 0.3395, 0.4914], ["Si", 0.3298, 0.6704, 0.4897], ["Si", 0.33, 0.1646, 0.4904], ["Si", 0.5026, 0.5065, 0.4909], ["Si", 0.6722, 0.8382, 0.4892], ["Si", 0.5007, 0.9959, 0.4897], ["Si", 0.659, 0.3272, 0.4909], ["Si", 0.8318, 0.6671, 0.4899], ["Si", 0.8358, 0.1684, 0.491], ["C", 0.162, 0.6639, 0.4773], ["C", 0.3339, 0.9994, 0.4778], ["C", 0.1674, 0.1699, 0.4788], ["C", 0.3346, 0.5048, 0.4789], ["C", 0.5001, 0.8321, 0.478], ["C", 0.4966, 0.3336, 0.4791], ["C", 0.6685, 0.6689, 0.4781], ["C", 0.8379, 0.0042, 0.4782], ["C", 0.6659, 0.1651, 0.4788], ["C", 0.8282, 0.4975, 0.4789], ["C", 0.9981, 0.8352, 0.4779], ["C", 0.0021, 0.3359, 0.4791], ["Si", 0.1658, 0.6648, 0.4435], ["Si", 0.3347, 0.0012, 0.4437], ["Si", 0.1666, 0.1682, 0.445], ["Si", 0.3338, 0.5007, 0.445], ["Si", 0.5006, 0.833, 0.4445], ["Si", 0.4994, 0.3339, 0.4451], ["Si", 0.6663, 0.6663, 0.4447], ["Si", 0.8345, 0.0015, 0.4448], ["Si", 0.6671, 0.1665, 0.445], ["Si", 0.8314, 0.4985, 0.445], ["Si", 0.9983, 0.8338, 0.4437], ["Si", 0.0001, 0.3332, 0.4452], ["C", 0.1667, 0.5, 0.4332], ["C", 0.3333, 0.8333, 0.4332], ["C", 0.1667, 1.0, 0.4332], ["C", 0.3333, 0.3333, 0.4332], ["C", 0.5, 0.6667, 0.4332], ["C", 0.5, 0.1667, 0.4332], ["C", 0.6667, 0.5, 0.4332], ["C", 0.8333, 0.8333, 0.4332], ["C", 0.6667, 1.0, 0.4332], ["C", 0.8333, 0.3333, 0.4332], ["C", 0.0, 0.6667, 0.4332], ["C", 0.0, 0.1667, 0.4332], ["Si", 0.1667, 0.5, 0.3994], ["Si", 0.3333, 0.8333, 0.3994], ["Si", 0.1667, 1.0, 0.3994], ["Si", 0.3333, 0.3333, 0.3994], ["Si", 0.5, 0.6667, 0.3994], ["Si", 0.5, 0.1667, 0.3994], ["Si", 0.6667, 0.5, 0.3994], ["Si", 0.8333, 0.8333, 0.3994], ["Si", 0.6667, 1.0, 0.3994], ["Si", 0.8333, 0.3333, 0.3994], ["Si", 0.0, 0.6667, 0.3994], ["Si", 0.0, 0.1667, 0.3994], ["C", 0.1667, 0.6667, 0.3881], ["C", 0.3333, 0.0, 0.3881], ["C", 0.1667, 0.1667, 0.3881], ["C", 0.3333, 0.5, 0.3881], ["C", 0.5, 0.8333, 0.3881], ["C", 0.5, 0.3333, 0.3881], ["C", 0.6667, 0.6667, 0.3881], ["C", 0.8333, 0.0, 0.3881], ["C", 0.6667, 0.1667, 0.3881], ["C", 0.8333, 0.5, 0.3881], ["C", 0.0, 0.8333, 0.3881], ["C", 0.0, 0.3333, 0.3881], ["Si", 0.1667, 0.6667, 0.3544], ["Si", 0.3333, 0.0, 0.3544], ["Si", 0.1667, 0.1667, 0.3544], ["Si", 0.3333, 0.5, 0.3544], ["Si", 0.5, 0.8333, 0.3544], ["Si", 0.5, 0.3333, 0.3544], ["Si", 0.6667, 0.6667, 0.3544], ["Si", 0.8333, 0.0, 0.3544], ["Si", 0.6667, 0.1667, 0.3544], ["Si", 0.8333, 0.5, 0.3544], ["Si", 0.0, 0.8333, 0.3544], ["Si", 0.0, 0.3333, 0.3544], ["C", 1.0, 0.5, 0.3433], ["C", 0.1667, 0.8333, 0.3433], ["C", 0.0, 0.0, 0.3433], ["C", 0.1667, 0.3333, 0.3433], ["C", 0.3333, 0.6667, 0.3433], ["C", 0.3333, 0.1667, 0.3433], ["C", 0.5, 0.5, 0.3433], ["C", 0.6667, 0.8333, 0.3433], ["C", 0.5, 1.0, 0.3433], ["C", 0.6667, 0.3333, 0.3433], ["C", 0.8333, 0.6667, 0.3433], ["C", 0.8333, 0.1667, 0.3433], ["Si", 1.0, 0.5, 0.3095], ["Si", 0.1667, 0.8333, 0.3095], ["Si", 0.0, 0.0, 0.3095], ["Si", 0.1667, 0.3333, 0.3095], ["Si", 0.3333, 0.6667, 0.3095], ["Si", 0.3333, 0.1667, 0.3095], ["Si", 0.5, 0.5, 0.3095], ["Si", 0.6667, 0.8333, 0.3095], ["Si", 0.5, 1.0, 0.3095], ["Si", 0.6667, 0.3333, 0.3095], ["Si", 0.8333, 0.6667, 0.3095], ["Si", 0.8333, 0.1667, 0.3095], ["C", 0.1667, 0.6667, 0.2982], ["C", 0.3333, 0.0, 0.2982], ["C", 0.1667, 0.1667, 0.2982], ["C", 0.3333, 0.5, 0.2982], ["C", 0.5, 0.8333, 0.2982], ["C", 0.5, 0.3333, 0.2982], ["C", 0.6667, 0.6667, 0.2982], ["C", 0.8333, 0.0, 0.2982], ["C", 0.6667, 0.1667, 0.2982], ["C", 0.8333, 0.5, 0.2982], ["C", 0.0, 0.8333, 0.2982], ["C", 0.0, 0.3333, 0.2982], ["H", 0.1667, 0.6667, 0.2791], ["H", 0.3333, 0.0, 0.2791], ["H", 0.1667, 0.1667, 0.2791], ["H", 0.3333, 0.5, 0.2791], ["H", 0.5, 0.8333, 0.2791], ["H", 0.5, 0.3333, 0.2791], ["H", 0.6667, 0.6667, 0.2791], ["H", 0.8333, 0.0, 0.2791], ["H", 0.6667, 0.1667, 0.2791], ["H", 0.8333, 0.5, 0.2791], ["H", 0.0, 0.8333, 0.2791], ["H", 0.0, 0.3333, 0.2791], ["Si", 0.9988, 0.4994, 0.9985], ["Si", 0.1698, 0.8376, 0.9989], ["Si", 0.009, 0.005, 0.9991], ["Si", 0.1728, 0.3376, 0.998], ["Si", 0.329, 0.6711, 0.9991], ["Si", 0.3462, 0.17, 0.9997], ["Si", 0.5026, 0.5017, 0.0], ["Si", 0.6652, 0.8328, 0.998], ["Si", 0.4991, 0.9976, 0.0112], ["Si", 0.67, 0.3367, 0.9992], ["Si", 0.8359, 0.6719, 0.9968], ["Si", 0.8338, 0.1615, 0.9978], ["C", 0.164, 0.6677, 0.0111], ["C", 0.3335, 0.0003, 0.0129], ["C", 0.1761, 0.1718, 0.0105], ["C", 0.3349, 0.5052, 0.0107], ["C", 0.5002, 0.831, 0.012], ["C", 0.5056, 0.3364, 0.0118], ["C", 0.6695, 0.6702, 0.0104], ["C", 0.8348, 0.9988, 0.0102], ["C", 0.6686, 0.1668, 0.0112], ["C", 0.8344, 0.503, 0.0103], ["C", 0.0023, 0.8352, 0.0104], ["C", 0.9997, 0.3308, 0.0098], ["Si", 0.1651, 0.666, 0.0444], ["Si", 0.3312, 0.9999, 0.0463], ["Si", 0.1685, 0.1683, 0.0442], ["Si", 0.3327, 0.5004, 0.0443], ["Si", 0.5001, 0.8307, 0.0459], ["Si", 0.501, 0.3346, 0.0449], ["Si", 0.6683, 0.6678, 0.0441], ["Si", 0.8342, 0.9996, 0.0441], ["Si", 0.669, 0.1687, 0.0457], ["Si", 0.8335, 0.5017, 0.0441], ["Si", 0.9995, 0.8326, 0.0441], ["Si", 0.0003, 0.3325, 0.0439], ["C", 0.1667, 0.5, 0.0561], ["C", 0.3333, 0.8333, 0.0561], ["C", 0.1667, 1.0, 0.0561], ["C", 0.3333, 0.3333, 0.0561], ["C", 0.5, 0.6667, 0.0561], ["C", 0.5, 0.1667, 0.0561], ["C", 0.6667, 0.5, 0.0561], ["C", 0.8333, 0.8333, 0.0561], ["C", 0.6667, 1.0, 0.0561], ["C", 0.8333, 0.3333, 0.0561], ["C", 0.0, 0.6667, 0.0561], ["C", 0.0, 0.1667, 0.0561], ["Si", 0.1667, 0.5, 0.0899], ["Si", 0.3333, 0.8333, 0.0899], ["Si", 0.1667, 1.0, 0.0899], ["Si", 0.3333, 0.3333, 0.0899], ["Si", 0.5, 0.6667, 0.0899], ["Si", 0.5, 0.1667, 0.0899], ["Si", 0.6667, 0.5, 0.0899], ["Si", 0.8333, 0.8333, 0.0899], ["Si", 0.6667, 1.0, 0.0899], ["Si", 0.8333, 0.3333, 0.0899], ["Si", 0.0, 0.6667, 0.0899], ["Si", 0.0, 0.1667, 0.0899], ["C", 0.1667, 0.6667, 0.1012], ["C", 0.3333, 0.0, 0.1012], ["C", 0.1667, 0.1667, 0.1012], ["C", 0.3333, 0.5, 0.1012], ["C", 0.5, 0.8333, 0.1012], ["C", 0.5, 0.3333, 0.1012], ["C", 0.6667, 0.6667, 0.1012], ["C", 0.8333, 0.0, 0.1012], ["C", 0.6667, 0.1667, 0.1012], ["C", 0.8333, 0.5, 0.1012], ["C", 0.0, 0.8333, 0.1012], ["C", 0.0, 0.3333, 0.1012], ["Si", 0.1667, 0.6667, 0.1349], ["Si", 0.3333, 0.0, 0.1349], ["Si", 0.1667, 0.1667, 0.1349], ["Si", 0.3333, 0.5, 0.1349], ["Si", 0.5, 0.8333, 0.1349], ["Si", 0.5, 0.3333, 0.1349], ["Si", 0.6667, 0.6667, 0.1349], ["Si", 0.8333, 0.0, 0.1349], ["Si", 0.6667, 0.1667, 0.1349], ["Si", 0.8333, 0.5, 0.1349], ["Si", 0.0, 0.8333, 0.1349], ["Si", 0.0, 0.3333, 0.1349], ["C", 1.0, 0.5, 0.146], ["C", 0.1667, 0.8333, 0.146], ["C", 0.0, 0.0, 0.146], ["C", 0.1667, 0.3333, 0.146], ["C", 0.3333, 0.6667, 0.146], ["C", 0.3333, 0.1667, 0.146], ["C", 0.5, 0.5, 0.146], ["C", 0.6667, 0.8333, 0.146], ["C", 0.5, 1.0, 0.146], ["C", 0.6667, 0.3333, 0.146], ["C", 0.8333, 0.6667, 0.146], ["C", 0.8333, 0.1667, 0.146], ["Si", 1.0, 0.5, 0.1798], ["Si", 0.1667, 0.8333, 0.1798], ["Si", 0.0, 0.0, 0.1798], ["Si", 0.1667, 0.3333, 0.1798], ["Si", 0.3333, 0.6667, 0.1798], ["Si", 0.3333, 0.1667, 0.1798], ["Si", 0.5, 0.5, 0.1798], ["Si", 0.6667, 0.8333, 0.1798], ["Si", 0.5, 1.0, 0.1798], ["Si", 0.6667, 0.3333, 0.1798], ["Si", 0.8333, 0.6667, 0.1798], ["Si", 0.8333, 0.1667, 0.1798], ["C", 0.1667, 0.6667, 0.1911], ["C", 0.3333, 0.0, 0.1911], ["C", 0.1667, 0.1667, 0.1911], ["C", 0.3333, 0.5, 0.1911], ["C", 0.5, 0.8333, 0.1911], ["C", 0.5, 0.3333, 0.1911], ["C", 0.6667, 0.6667, 0.1911], ["C", 0.8333, 0.0, 0.1911], ["C", 0.6667, 0.1667, 0.1911], ["C", 0.8333, 0.5, 0.1911], ["C", 0.0, 0.8333, 0.1911], ["C", 0.0, 0.3333, 0.1911], ["H", 0.1667, 0.6667, 0.2102], ["H", 0.3333, 0.0, 0.2102], ["H", 0.1667, 0.1667, 0.2102], ["H", 0.3333, 0.5, 0.2102], ["H", 0.5, 0.8333, 0.2102], ["H", 0.5, 0.3333, 0.2102], ["H", 0.6667, 0.6667, 0.2102], ["H", 0.8333, 0.0, 0.2102], ["H", 0.6667, 0.1667, 0.2102], ["H", 0.8333, 0.5, 0.2102], ["H", 0.0, 0.8333, 0.2102], ["H", 0.0, 0.3333, 0.2102], ["O", 0.0107, 0.999, 0.5196], ["O", 0.679, 0.4291, 0.6853], ["O", 0.442, 0.2501, 0.7888], ["Sr", 0.8071, 0.4971, 0.5429], ["Sr", 0.6825, 0.8971, 0.6572], ["O", 0.4529, 0.9766, 0.7532], ["Sr", 0.9976, 0.3211, 0.9411], ["O", 0.1935, 0.5305, 0.9178], ["O", 0.1527, 0.7207, 0.5741], ["Sr", 0.8491, 0.9358, 0.9438], ["Sr", 0.6251, 0.4659, 0.7661], ["Sr", 0.6327, 0.6579, 0.5934], ["O", 0.6571, 0.6796, 0.6347], ["O", 0.1833, 0.3466, 0.969], ["Sr", 0.9167, 0.5504, 0.5959], ["O", 0.8958, 0.7741, 0.5873], ["O", 0.204, 0.1867, 0.5774], ["O", 0.9972, 0.4973, 0.9698], ["O", 0.5104, 0.5213, 0.5198], ["Sr", 0.4014, 0.8174, 0.5928], ["Sr", 0.4104, 0.3234, 0.5465], ["O", 0.4271, 0.8195, 0.6367], ["O", 0.642, 0.6771, 0.7852], ["Sr", 0.5352, 0.6486, 0.8228], ["O", 0.0719, 0.0089, 0.7359], ["Sr", 0.5446, 0.0668, 0.9608], ["Sr", 0.7759, 0.1196, 0.6021], ["O", 0.7035, 0.8668, 0.7345], ["Sr", 0.6574, 0.453, 0.6447], ["Sr", 0.122, 0.9489, 0.6973], ["O", 0.0246, 0.0194, 0.9707], ["O", 0.87, 0.8633, 0.6815], ["O", 0.37, 0.5743, 0.579], ["O", 0.8447, 0.6827, 0.5186], ["Sr", 0.6763, 0.6713, 0.7071], ["O", 0.1844, 0.9558, 0.637], ["Sr", 0.9199, 0.5618, 0.7055], ["Sr", 0.2303, 0.1834, 0.944], ["Sr", 0.4119, 0.3285, 0.6949], ["Sr", 0.8756, 0.8329, 0.7583], ["O", 0.366, 0.4454, 0.847], ["O", 0.4236, 0.3967, 0.9199], ["O", 0.9131, 0.3316, 0.7026], ["O", 0.3856, 0.0787, 0.6968], ["O", 0.3426, 0.023, 0.8312], ["O", 0.139, 0.442, 0.6489], ["Sr", 0.322, 0.1203, 0.7493], ["Sr", 0.2552, 0.384, 0.8911], ["O", 0.1489, 0.2105, 0.6894], ["O", 0.8212, 0.6225, 0.7381], ["Sr", 0.495, 0.7124, 0.5418], ["O", 0.3807, 0.159, 0.972], ["O", 0.5029, 0.4927, 0.9716], ["O", 0.1723, 0.7171, 0.693], ["Sr", 0.3246, 0.8187, 0.8421], ["Sr", 0.9142, 0.8124, 0.6394], ["Sr", 0.4081, 0.5758, 0.6472], ["Sr", 0.6461, 0.1173, 0.5466], ["O", 0.4698, 0.8257, 0.8118], ["O", 0.9967, 0.5107, 0.519], ["O", 0.6444, 0.3129, 0.52], ["Sr", 0.15, 0.5261, 0.5501], ["O", 0.0279, 0.146, 0.9195], ["Sr", 0.8653, 0.2925, 0.6571], ["Sr", 0.1714, 0.4531, 0.694], ["Sr", 0.4724, 0.2372, 0.6003], ["O", 0.438, 0.5893, 0.6897], ["O", 0.8882, 0.0903, 0.6359], ["O", 0.3071, 0.6822, 0.5182], ["O", 0.6723, 0.317, 0.9705], ["Sr", 0.1956, 0.3694, 0.6012], ["Sr", 0.166, 0.6971, 0.6499], ["O", 0.1855, 0.35, 0.5205], ["O", 0.4155, 0.0358, 0.5732], ["O", 0.6419, 0.8335, 0.9694], ["Sr", 0.534, 0.8053, 0.7659], ["O", 0.8327, 0.6759, 0.9678], ["Sr", 0.2638, 0.91, 0.5377], ["Sr", 0.4241, 0.8751, 0.709], ["O", 0.3845, 0.3461, 0.6319], ["O", 0.9179, 0.584, 0.6375], ["Sr", 0.4519, 0.0471, 0.6543], ["O", 0.8404, 0.17, 0.5198], ["Sr", 0.0238, 0.1814, 0.5466], ["Sr", 0.9015, 0.075, 0.71], ["Sr", 0.6442, 0.2302, 0.7113], ["O", 0.1959, 0.8656, 0.9709], ["Sr", 0.1346, 0.683, 0.9445], ["O", 0.6847, 0.8492, 0.5178], ["O", 0.3203, 0.1385, 0.5188], ["O", 0.3299, 0.6977, 0.9708], ["O", 0.6502, 0.2234, 0.6279], ["Sr", 0.1501, 0.9446, 0.5922], ["Sr", 0.1398, 0.1765, 0.6484], ["Sr", 0.4892, 0.0572, 0.7961], ["O", 0.4847, 0.9794, 0.5183], ["Sr", 0.6472, 0.4706, 0.9442], ["O", 0.4943, 0.3416, 0.733], ["Sr", 0.8405, 0.8417, 0.5468], ["Sr", 0.3977, 0.5772, 0.9439], ["O", 0.6438, 0.4403, 0.5777], ["Sr", 0.325, 0.2331, 0.825], ["O", 0.9615, 0.3291, 0.5784], ["O", 0.656, 0.9068, 0.5736], ["O", 0.6388, 0.0458, 0.6833], ["O", 0.8077, 0.1437, 0.9689]]}, "structure_after_r2scan": {"lattice_angstrom": [[9.228, 5.328, 0.0], [-9.228, 5.328, 0.0], [0.0, 0.0, 56.004]], "sites_fractional": [["Si", 0.9925, 0.4975, 0.4903], ["Si", 0.1631, 0.8308, 0.4808], ["Si", 0.0009, 0.0003, 0.4901], ["Si", 0.1697, 0.3362, 0.4909], ["Si", 0.3273, 0.6683, 0.4899], ["Si", 0.3294, 0.163, 0.4902], ["Si", 0.5022, 0.505, 0.4908], ["Si", 0.6701, 0.8361, 0.4896], ["Si", 0.5, 0.9951, 0.4895], ["Si", 0.6598, 0.3285, 0.4903], ["Si", 0.831, 0.6658, 0.4893], ["Si", 0.834, 0.1665, 0.4909], ["C", 0.1608, 0.6627, 0.4774], ["C", 0.3331, 0.9983, 0.4778], ["C", 0.166, 0.1672, 0.4788], ["C", 0.3334, 0.5031, 0.4791], ["C", 0.4986, 0.8303, 0.4783], ["C", 0.4957, 0.3325, 0.4791], ["C", 0.6671, 0.668, 0.4781], ["C", 0.8356, 0.0019, 0.4784], ["C", 0.6653, 0.1647, 0.4789], ["C", 0.8279, 0.4971, 0.4785], ["C", 0.9974, 0.8332, 0.4775], ["C", 0.0007, 0.3344, 0.4793], ["Si", 0.1655, 0.6646, 0.4434], ["Si", 0.3343, 0.0007, 0.4436], ["Si", 0.1664, 0.1677, 0.445], ["Si", 0.3339, 0.5006, 0.4451], ["Si", 0.5004, 0.8324, 0.4447], ["Si", 0.499, 0.3337, 0.4451], ["Si", 0.6661, 0.6662, 0.4447], ["Si", 0.8342, 0.0012, 0.4448], ["Si", 0.667, 0.1661, 0.445], ["Si", 0.8312, 0.4983, 0.4448], ["Si", 0.9984, 0.8334, 0.4434], ["Si", 0.9998, 0.3329, 0.4452], ["C", 0.1667, 0.5, 0.4332], ["C", 0.3333, 0.8333, 0.4332], ["C", 0.1667, 1.0, 0.4332], ["C", 0.3333, 0.3333, 0.4332], ["C", 0.5, 0.6667, 0.4332], ["C", 0.5, 0.1667, 0.4332], ["C", 0.6667, 0.5, 0.4332], ["C", 0.8333, 0.8333, 0.4332], ["C", 0.6667, 1.0, 0.4332], ["C", 0.8333, 0.3333, 0.4332], ["C", 0.0, 0.6667, 0.4332], ["C", 0.0, 0.1667, 0.4332], ["Si", 0.1667, 0.5, 0.3994], ["Si", 0.3333, 0.8333, 0.3994], ["Si", 0.1667, 1.0, 0.3994], ["Si", 0.3333, 0.3333, 0.3994], ["Si", 0.5, 0.6667, 0.3994], ["Si", 0.5, 0.1667, 0.3994], ["Si", 0.6667, 0.5, 0.3994], ["Si", 0.8333, 0.8333, 0.3994], ["Si", 0.6667, 1.0, 0.3994], ["Si", 0.8333, 0.3333, 0.3994], ["Si", 0.0, 0.6667, 0.3994], ["Si", 0.0, 0.1667, 0.3994], ["C", 0.1667, 0.6667, 0.3881], ["C", 0.3333, 0.0, 0.3881], ["C", 0.1667, 0.1667, 0.3881], ["C", 0.3333, 0.5, 0.3881], ["C", 0.5, 0.8333, 0.3881], ["C", 0.5, 0.3333, 0.3881], ["C", 0.6667, 0.6667, 0.3881], ["C", 0.8333, 0.0, 0.3881], ["C", 0.6667, 0.1667, 0.3881], ["C", 0.8333, 0.5, 0.3881], ["C", 0.0, 0.8333, 0.3881], ["C", 0.0, 0.3333, 0.3881], ["Si", 0.1667, 0.6667, 0.3544], ["Si", 0.3333, 0.0, 0.3544], ["Si", 0.1667, 0.1667, 0.3544], ["Si", 0.3333, 0.5, 0.3544], ["Si", 0.5, 0.8333, 0.3544], ["Si", 0.5, 0.3333, 0.3544], ["Si", 0.6667, 0.6667, 0.3544], ["Si", 0.8333, 0.0, 0.3544], ["Si", 0.6667, 0.1667, 0.3544], ["Si", 0.8333, 0.5, 0.3544], ["Si", 0.0, 0.8333, 0.3544], ["Si", 0.0, 0.3333, 0.3544], ["C", 1.0, 0.5, 0.3433], ["C", 0.1667, 0.8333, 0.3433], ["C", 0.0, 0.0, 0.3433], ["C", 0.1667, 0.3333, 0.3433], ["C", 0.3333, 0.6667, 0.3433], ["C", 0.3333, 0.1667, 0.3433], ["C", 0.5, 0.5, 0.3433], ["C", 0.6667, 0.8333, 0.3433], ["C", 0.5, 1.0, 0.3433], ["C", 0.6667, 0.3333, 0.3433], ["C", 0.8333, 0.6667, 0.3433], ["C", 0.8333, 0.1667, 0.3433], ["Si", 1.0, 0.5, 0.3095], ["Si", 0.1667, 0.8333, 0.3095], ["Si", 0.0, 0.0, 0.3095], ["Si", 0.1667, 0.3333, 0.3095], ["Si", 0.3333, 0.6667, 0.3095], ["Si", 0.3333, 0.1667, 0.3095], ["Si", 0.5, 0.5, 0.3095], ["Si", 0.6667, 0.8333, 0.3095], ["Si", 0.5, 1.0, 0.3095], ["Si", 0.6667, 0.3333, 0.3095], ["Si", 0.8333, 0.6667, 0.3095], ["Si", 0.8333, 0.1667, 0.3095], ["C", 0.1667, 0.6667, 0.2982], ["C", 0.3333, 0.0, 0.2982], ["C", 0.1667, 0.1667, 0.2982], ["C", 0.3333, 0.5, 0.2982], ["C", 0.5, 0.8333, 0.2982], ["C", 0.5, 0.3333, 0.2982], ["C", 0.6667, 0.6667, 0.2982], ["C", 0.8333, 0.0, 0.2982], ["C", 0.6667, 0.1667, 0.2982], ["C", 0.8333, 0.5, 0.2982], ["C", 0.0, 0.8333, 0.2982], ["C", 0.0, 0.3333, 0.2982], ["H", 0.1667, 0.6667, 0.2791], ["H", 0.3333, 0.0, 0.2791], ["H", 0.1667, 0.1667, 0.2791], ["H", 0.3333, 0.5, 0.2791], ["H", 0.5, 0.8333, 0.2791], ["H", 0.5, 0.3333, 0.2791], ["H", 0.6667, 0.6667, 0.2791], ["H", 0.8333, 0.0, 0.2791], ["H", 0.6667, 0.1667, 0.2791], ["H", 0.8333, 0.5, 0.2791], ["H", 0.0, 0.8333, 0.2791], ["H", 0.0, 0.3333, 0.2791], ["Si", 0.9987, 0.4981, 0.9984], ["Si", 0.1679, 0.8372, 0.9988], ["Si", 0.006, 0.0039, 0.9998], ["Si", 0.1717, 0.3353, 0.9982], ["Si", 0.3294, 0.6706, 0.9989], ["Si", 0.3474, 0.1696, 0.9998], ["Si", 0.5022, 0.5018, 0.0001], ["Si", 0.6651, 0.8337, 0.9985], ["Si", 0.4975, 0.997, 0.0116], ["Si", 0.67, 0.3348, 0.9996], ["Si", 0.8344, 0.6706, 0.9969], ["Si", 0.8333, 0.1608, 0.9986], ["C", 0.1637, 0.6672, 0.0105], ["C", 0.3319, 0.999, 0.0128], ["C", 0.1755, 0.1704, 0.0103], ["C", 0.3341, 0.504, 0.0103], ["C", 0.4993, 0.8309, 0.0118], ["C", 0.5058, 0.3369, 0.0117], ["C", 0.6688, 0.6696, 0.0103], ["C", 0.8341, 0.9983, 0.0107], ["C", 0.6679, 0.1657, 0.0115], ["C", 0.8347, 0.5024, 0.0099], ["C", 0.0007, 0.8341, 0.0103], ["C", 1.0, 0.3307, 0.0097], ["Si", 0.1649, 0.6657, 0.0442], ["Si", 0.3307, 0.9995, 0.0464], ["Si", 0.1688, 0.1682, 0.0442], ["Si", 0.3325, 0.5002, 0.0442], ["Si", 0.4997, 0.8306, 0.046], ["Si", 0.5011, 0.3348, 0.0449], ["Si", 0.6684, 0.6677, 0.0441], ["Si", 0.8341, 0.9994, 0.0444], ["Si", 0.6687, 0.1684, 0.046], ["Si", 0.8336, 0.5017, 0.044], ["Si", 0.9991, 0.8321, 0.0441], ["Si", 0.0005, 0.3325, 0.044], ["C", 0.1667, 0.5, 0.0561], ["C", 0.3333, 0.8333, 0.0561], ["C", 0.1667, 1.0, 0.0561], ["C", 0.3333, 0.3333, 0.0561], ["C", 0.5, 0.6667, 0.0561], ["C", 0.5, 0.1667, 0.0561], ["C", 0.6667, 0.5, 0.0561], ["C", 0.8333, 0.8333, 0.0561], ["C", 0.6667, 1.0, 0.0561], ["C", 0.8333, 0.3333, 0.0561], ["C", 0.0, 0.6667, 0.0561], ["C", 0.0, 0.1667, 0.0561], ["Si", 0.1667, 0.5, 0.0899], ["Si", 0.3333, 0.8333, 0.0899], ["Si", 0.1667, 1.0, 0.0899], ["Si", 0.3333, 0.3333, 0.0899], ["Si", 0.5, 0.6667, 0.0899], ["Si", 0.5, 0.1667, 0.0899], ["Si", 0.6667, 0.5, 0.0899], ["Si", 0.8333, 0.8333, 0.0899], ["Si", 0.6667, 1.0, 0.0899], ["Si", 0.8333, 0.3333, 0.0899], ["Si", 0.0, 0.6667, 0.0899], ["Si", 0.0, 0.1667, 0.0899], ["C", 0.1667, 0.6667, 0.1012], ["C", 0.3333, 0.0, 0.1012], ["C", 0.1667, 0.1667, 0.1012], ["C", 0.3333, 0.5, 0.1012], ["C", 0.5, 0.8333, 0.1012], ["C", 0.5, 0.3333, 0.1012], ["C", 0.6667, 0.6667, 0.1012], ["C", 0.8333, 0.0, 0.1012], ["C", 0.6667, 0.1667, 0.1012], ["C", 0.8333, 0.5, 0.1012], ["C", 0.0, 0.8333, 0.1012], ["C", 0.0, 0.3333, 0.1012], ["Si", 0.1667, 0.6667, 0.1349], ["Si", 0.3333, 0.0, 0.1349], ["Si", 0.1667, 0.1667, 0.1349], ["Si", 0.3333, 0.5, 0.1349], ["Si", 0.5, 0.8333, 0.1349], ["Si", 0.5, 0.3333, 0.1349], ["Si", 0.6667, 0.6667, 0.1349], ["Si", 0.8333, 0.0, 0.1349], ["Si", 0.6667, 0.1667, 0.1349], ["Si", 0.8333, 0.5, 0.1349], ["Si", 0.0, 0.8333, 0.1349], ["Si", 0.0, 0.3333, 0.1349], ["C", 1.0, 0.5, 0.146], ["C", 0.1667, 0.8333, 0.146], ["C", 0.0, 0.0, 0.146], ["C", 0.1667, 0.3333, 0.146], ["C", 0.3333, 0.6667, 0.146], ["C", 0.3333, 0.1667, 0.146], ["C", 0.5, 0.5, 0.146], ["C", 0.6667, 0.8333, 0.146], ["C", 0.5, 1.0, 0.146], ["C", 0.6667, 0.3333, 0.146], ["C", 0.8333, 0.6667, 0.146], ["C", 0.8333, 0.1667, 0.146], ["Si", 1.0, 0.5, 0.1798], ["Si", 0.1667, 0.8333, 0.1798], ["Si", 0.0, 0.0, 0.1798], ["Si", 0.1667, 0.3333, 0.1798], ["Si", 0.3333, 0.6667, 0.1798], ["Si", 0.3333, 0.1667, 0.1798], ["Si", 0.5, 0.5, 0.1798], ["Si", 0.6667, 0.8333, 0.1798], ["Si", 0.5, 1.0, 0.1798], ["Si", 0.6667, 0.3333, 0.1798], ["Si", 0.8333, 0.6667, 0.1798], ["Si", 0.8333, 0.1667, 0.1798], ["C", 0.1667, 0.6667, 0.1911], ["C", 0.3333, 0.0, 0.1911], ["C", 0.1667, 0.1667, 0.1911], ["C", 0.3333, 0.5, 0.1911], ["C", 0.5, 0.8333, 0.1911], ["C", 0.5, 0.3333, 0.1911], ["C", 0.6667, 0.6667, 0.1911], ["C", 0.8333, 0.0, 0.1911], ["C", 0.6667, 0.1667, 0.1911], ["C", 0.8333, 0.5, 0.1911], ["C", 0.0, 0.8333, 0.1911], ["C", 0.0, 0.3333, 0.1911], ["H", 0.1667, 0.6667, 0.2102], ["H", 0.3333, 0.0, 0.2102], ["H", 0.1667, 0.1667, 0.2102], ["H", 0.3333, 0.5, 0.2102], ["H", 0.5, 0.8333, 0.2102], ["H", 0.5, 0.3333, 0.2102], ["H", 0.6667, 0.6667, 0.2102], ["H", 0.8333, 0.0, 0.2102], ["H", 0.6667, 0.1667, 0.2102], ["H", 0.8333, 0.5, 0.2102], ["H", 0.0, 0.8333, 0.2102], ["H", 0.0, 0.3333, 0.2102], ["O", 0.0059, 0.9872, 0.5191], ["O", 0.6138, 0.3437, 0.6866], ["O", 0.382, 0.1383, 0.7936], ["Sr", 0.806, 0.504, 0.5437], ["Sr", 0.6358, 0.8258, 0.6555], ["O", 0.3731, 0.8516, 0.7578], ["Sr", 0.9869, 0.3034, 0.9428], ["O", 0.1776, 0.516, 0.9142], ["O", 0.1266, 0.6572, 0.5796], ["Sr", 0.8417, 0.9018, 0.9453], ["Sr", 0.5624, 0.3586, 0.7688], ["Sr", 0.6071, 0.597, 0.5928], ["O", 0.6109, 0.6018, 0.6351], ["O", 0.1803, 0.34, 0.9688], ["Sr", 0.882, 0.4744, 0.5965], ["O", 0.8639, 0.7009, 0.5846], ["O", 0.182, 0.1267, 0.5766], ["O", 0.9977, 0.4921, 0.9693], ["O", 0.5113, 0.5199, 0.5199], ["Sr", 0.3757, 0.7551, 0.5942], ["Sr", 0.3987, 0.3228, 0.546], ["O", 0.377, 0.7354, 0.6384], ["O", 0.5784, 0.5735, 0.7873], ["Sr", 0.4738, 0.5454, 0.8257], ["O", 0.0178, 0.9066, 0.7384], ["Sr", 0.5495, 0.0549, 0.9628], ["Sr", 0.7389, 0.058, 0.601], ["O", 0.6445, 0.7715, 0.7366], ["Sr", 0.6005, 0.3683, 0.6452], ["Sr", 0.0661, 0.8682, 0.6986], ["O", 0.0159, 0.0176, 0.9711], ["O", 0.8117, 0.776, 0.6826], ["O", 0.3493, 0.5116, 0.5754], ["O", 0.8435, 0.6812, 0.5181], ["Sr", 0.6203, 0.5848, 0.7076], ["O", 0.1327, 0.8748, 0.6381], ["Sr", 0.8593, 0.4731, 0.7064], ["Sr", 0.22, 0.1605, 0.946], ["Sr", 0.3506, 0.2348, 0.6992], ["Sr", 0.8143, 0.7328, 0.7595], ["O", 0.3087, 0.3455, 0.8484], ["O", 0.4079, 0.3719, 0.9201], ["O", 0.8515, 0.2436, 0.7029], ["O", 0.3285, 0.9842, 0.6968], ["O", 0.2708, 0.9077, 0.8372], ["O", 0.0929, 0.3625, 0.6508], ["Sr", 0.2607, 0.0073, 0.7537], ["Sr", 0.2201, 0.331, 0.8929], ["O", 0.0889, 0.1184, 0.6904], ["O", 0.7504, 0.5187, 0.7397], ["Sr", 0.4876, 0.7039, 0.5419], ["O", 0.3849, 0.1589, 0.9721], ["O", 0.5022, 0.4951, 0.9714], ["O", 0.1127, 0.6209, 0.6938], ["Sr", 0.2632, 0.7127, 0.8516], ["Sr", 0.8664, 0.7261, 0.642], ["Sr", 0.3628, 0.4959, 0.6499], ["Sr", 0.6445, 0.1358, 0.5454], ["O", 0.3966, 0.7141, 0.8193], ["O", 0.9901, 0.5088, 0.5191], ["O", 0.6492, 0.3193, 0.5195], ["Sr", 0.1371, 0.5007, 0.5487], ["O", 0.0254, 0.1314, 0.9181], ["Sr", 0.8198, 0.2233, 0.6564], ["Sr", 0.111, 0.3621, 0.6952], ["Sr", 0.4316, 0.169, 0.5983], ["O", 0.3756, 0.489, 0.6932], ["O", 0.8415, 0.0235, 0.6363], ["O", 0.2998, 0.6767, 0.5185], ["O", 0.6736, 0.3113, 0.9708], ["Sr", 0.1722, 0.3111, 0.5996], ["Sr", 0.116, 0.6121, 0.6507], ["O", 0.1819, 0.3413, 0.5203], ["O", 0.4052, 0.9738, 0.5736], ["O", 0.6434, 0.8387, 0.9699], ["Sr", 0.4713, 0.6964, 0.7668], ["O", 0.8292, 0.6748, 0.9675], ["Sr", 0.2625, 0.9069, 0.5365], ["Sr", 0.362, 0.7785, 0.7101], ["O", 0.3345, 0.2738, 0.6307], ["O", 0.8641, 0.4941, 0.6389], ["Sr", 0.395, 0.9617, 0.6549], ["O", 0.8375, 0.1663, 0.52], ["Sr", 0.0175, 0.1631, 0.545], ["Sr", 0.827, 0.9799, 0.7094], ["Sr", 0.5847, 0.1395, 0.7112], ["O", 0.1894, 0.8642, 0.9704], ["Sr", 0.1365, 0.6793, 0.9452], ["O", 0.6799, 0.8448, 0.5183], ["O", 0.3221, 0.1363, 0.5188], ["O", 0.3312, 0.6949, 0.9702], ["O", 0.5964, 0.1416, 0.6291], ["Sr", 0.1106, 0.8687, 0.5932], ["Sr", 0.0912, 0.1044, 0.6485], ["Sr", 0.4066, 0.9294, 0.8011], ["O", 0.4846, 0.9806, 0.5183], ["Sr", 0.6372, 0.4561, 0.9455], ["O", 0.4354, 0.2218, 0.7365], ["Sr", 0.831, 0.8295, 0.5469], ["Sr", 0.3703, 0.5458, 0.9442], ["O", 0.6191, 0.3705, 0.5768], ["Sr", 0.2722, 0.1285, 0.8306], ["O", 0.933, 0.2749, 0.5787], ["O", 0.6379, 0.8355, 0.5779], ["O", 0.5849, 0.944, 0.6867], ["O", 0.8057, 0.1419, 0.9698]]}, "definitions": "The barrier for holes is the channel's valence edge less the insulator's, and that for electrons is the insulator's conduction edge less the channel's. By our own rule, the glass's valence edge passes over one filled level for every 20 anions, which in oxides usually puts it 0.2 to 0.7 eV under the highest, and with nitrogen can put it further. Its conduction edge passes over up to as many empty levels that are spread over fewer than ten atoms.", "notes_on_the_results": {"known_limit": "Against 12 measured cases on GaN and SiC, ten of this method's conduction edges were within about 0.8 eV, as often high as low. MgO's was about 3 eV too low, and that of an oxide of Al and Ti 1.5 eV too high. So a change in the barrier for electrons between insulators was no better than predicting none. "}, "run_times": ["r²SCAN and HSE06 on the channel's crystal (8 atoms): 8 s on 16 vCPUs (Intel Xeon).", "melt, quench and vibrations of the glass with PET-MAD, 6 runs (100 atoms): 852 to 1,405 s each on 4 vCPUs (AMD EPYC, Intel Xeon).", "r²SCAN relaxation of the glass in the DFT code, 6 runs (100 atoms): 129 to 1,080 s each on 16 vCPUs (AMD EPYC, Intel Xeon).", "levels of the glass in the DFT code, once with HSE06 and twice with dielectric-dependent PBE0, 6 runs (100 atoms): 289 to 394 s each on 16 vCPUs (AMD EPYC, Intel Xeon).", "melt and quench of the insulator on the channel with PET-MAD, 10 runs (274 atoms): 671 to 1,560 s each on 16 vCPUs (AMD EPYC, Intel Xeon).", "r²SCAN relaxation of the stack in the DFT code, 10 runs (370 atoms): 240 to 787 s each on 16 vCPUs (AMD EPYC, Intel Xeon)."]}